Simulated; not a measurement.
{"step": "AlH(Cp)* → AlH* + (Cp)*", "abbreviations": {"Cp": "cyclopentadienyl, C5H5"}, "face": "θ-CuAl₂(001)", "about": "Part of a network of reactions for the thermal atomic layer deposition of CuAl2 on itself. The slab was cut from the crystal at rev-vdW-DF2's lattice (a = 6.044, c = 4.870 Å), and is 7.1 Å thick, with its lowest 55% of atoms held and Al outermost. In rev-vdW-DF2 it had the lowest surface energy of 29 endings of 9 low-index faces that aren't polar, each in its smallest cell, at chemical potentials midway between those of the film's equilibria with its two neighbouring solids. In rev-vdW-DF2's tests of this slab with Cl, CO and an adatom, a finer k-mesh than the energies' moved an energy of adsorption by up to 0.07 eV (5.8%), a wider cell (where the site was the same) by 0.02 eV (1.8%), and more held layers by 0.10 eV (8.0%), where the percentages are of those energies' mean size. The film is taken to be this form of the crystal, though it may grow in another, or be amorphous.", "method": "Plane-wave PAW DFT in our DFT code. rev-vdW-DF2 made the structures and vibrations, from starts that learned potentials proposed, and r²SCAN+rVV10, optB88-vdW and RPBE are single points on those structures. optB88-vdW is close kin to rev-vdW-DF2, so their agreement shows little, and RPBE has no dispersion, so it binds large fragments too weakly. A star marks what is adsorbed. Each fragment is alone in its cell on a clean face, where a film that grows is crowded and rough. Energies are electronic, with no zero-point energy unless they say so. The slab is Al64Cu24, with its lowest 48 atoms held, in a cell of 1.46 nm² by 25 Å, with a dipole correction. Its k-mesh is 3×3 for structures and 3×3 for energies, which are extrapolated from a Gaussian smearing of 0.2 eV. Each energy had a search for lower electronic states. rev-vdW-DF2's also tested for a magnet, and the other methods have spin only where it found one. Wavenumbers are with the slab held still, so by the reduced mass the stretch of a bond to one of its atoms is too low, by up to about half where that atom is much the lighter. Reactants and products are each at their lowest found, and apart, from runs that aren't among those timed here. Atoms count as bonded within 1.22 times the sum of their covalent radii plus 0.1 Å, and hollows of different stacking aren't told apart.", "search": "The learned potential PET-MAD began 32 scans, and refined the lowest, which it also tried at 24 other places. Another learned potential climbed from 32 copies of the lowest tops. DFT tried 3 of the lowest paths, and a lower one may exist. Moves between sites and conformers are taken to be faster than the step. One calculator jumped between all these structures, which is the likely cause of any warning on its trajectory's energy.", "known_errors": ["Against 15 barriers of small molecules on Ru, Rh, Ir and NiAl, derived from measurements (three are those of functionals that match molecular beams, one of them RPBE), the mean absolute error was 0.41 eV (46% of the mean size) in rev-vdW-DF2, 0.50 (55%) in r²SCAN+rVV10, 0.35 (39%) in optB88-vdW and 0.16 (18%) in RPBE. On average rev-vdW-DF2 put the 7 from the gas 0.56 eV (77%) too low, the 5 splittings on the surface 0.29 eV (31%) too low and the 3 recombinations 0.28 eV (22%) too high. In rev-vdW-DF2, 29 differences between them of over 0.2 eV (0.87 on average) were 58% off, and 86% had the right sign. So rev-vdW-DF2 missed our pass mark (0.2 eV and 25%, with differences under 50% off and 85% right in sign). RPBE met it. Trends between faces are barely tested. No measured case had a halogen, a precursor or a large ligand, or was on Mo or a silicide.", "In all 26 whole reactions that were checked against tabulated enthalpies (of metal halides, carbonyls and RuO₄), all four methods put the way from the gaseous precursor to the film too far uphill, by a mean 1.6 to 1.9 eV a molecule (47% to 57% of the mean size). Their spread doesn't show this error, and how it's shared among the steps is unknown.", "A random 162 steps were searched again on PET-MAD alone, about three times as hard and from another seed. In rev-vdW-DF2 its top was over 0.1 eV lower (about 14% of a typical barrier) in 24, and that much higher in 11. Only 10 of the lower ones were converged saddles that lead to the products, and those were at most 0.5 eV lower.", "As a test of the program alone, VASP made r²SCAN+rVV10 single points on the same structures for 1099 steps of smaller fragments without spin. Its barriers differed from our DFT code's by a mean 0.004 eV (0.6% of their mean size), and by at most 0.03."], "outcome": "The top is a saddle that was converged on DFT's forces, with a negative curvature along its mode. DFT relaxations from its two sides gave the structures before and after it. Those could stop at 0.05 eV/Å, so either may be a shelf and no true minimum.", "top_above_the_reactants_eV": {"rev-vdW-DF2": 0.28, "r²SCAN+rVV10": 0.38, "optB88-vdW": 0.3, "RPBE": 0.56, "range": "0.28 eV, 74% of their mean size (0.10 eV without RPBE)"}, "reaction_energy_eV": {"rev-vdW-DF2": -0.16, "r²SCAN+rVV10": -0.05, "optB88-vdW": -0.14, "RPBE": 0.15, "range": "0.31 eV, 248% of their mean size (0.11 eV without RPBE)", "signs": "differ, but only by RPBE's"}, "rates": {"about": "By transition-state theory, at kT/h over the highest in free energy of the top and the two sides, with no tunnelling, diffusion or count of equivalent paths. Where two fragments meet, a constant is per site, and is to be multiplied by both coverages. The adsorbate's atoms vibrate harmonically on a rigid slab, with imaginary modes and those under 50 cm⁻¹ raised to that, which understates the entropy of what is loosely bound.", "°C": [200, 300, 400], "forward": {"rev-vdW-DF2_zero_point_change_to_the_top_eV": -0.06, "rev-vdW-DF2_prefactor_over_the_top_at_300_°C_per_s": "1.1e+12", "log10_rate_constant_per_s": {"rev-vdW-DF2": [9.7, 10.1, 10.5], "r²SCAN+rVV10": [8.6, 9.2, 9.7], "optB88-vdW": [9.4, 9.9, 10.3], "RPBE": [6.7, 7.6, 8.3], "range": [3.0, 2.5, 2.2], "range_without_RPBE": [1.1, 0.9, 0.8]}}, "backward": {"rev-vdW-DF2_zero_point_change_to_the_top_eV": -0.02, "rev-vdW-DF2_prefactor_over_the_top_at_300_°C_per_s": "1.8e+12", "log10_rate_constant_per_s": {"rev-vdW-DF2": [7.8, 8.6, 9.2], "r²SCAN+rVV10": [7.9, 8.7, 9.2], "optB88-vdW": [7.8, 8.6, 9.1], "RPBE": [8.1, 8.8, 9.3], "range": [0.3, 0.2, 0.2], "range_without_RPBE": [0.1, 0.1, 0.1]}}}, "in_rev-vdW-DF2": {"apart": {"AlH(Cp)*": "Al to 3 Al; H to 1 Al", "AlH*": "Al to 4 Al and 1 Cu; H to 1 Al", "(Cp)*": "C to 1 Al"}, "along_the_path": {"before": {"eV_against_the_top_on_the_structures_mesh": -0.14, "parting_Al1–C10_Å": 2.07, "bonded": "Al to 4 Al and 1 Cu; H to 1 Al"}, "top": {"eV_against_the_top_on_the_structures_mesh": 0.0, "parting_Al1–C10_Å": 2.65, "bonded": "Al to 4 Al and 1 Cu; C to 1 Al; H to 1 Al"}, "after": {"eV_against_the_top_on_the_structures_mesh": -0.23, "parting_Al1–C10_Å": 3.6, "bonded": "Al to 4 Al and 1 Cu; C to 1 Al (×2); H to 1 Al"}}, "at_the_top": {"bonds_to_the_slab_Å": {"Al1–Cu(s)": [2.55], "Al1–Al(s)": [2.67, 2.7, 2.79, 2.82], "C4–Al(s)": [2.21], "H12–Al(s)": [1.82]}, "own_bonds_Å": {"C2–C4": 1.44, "C4–C6": 1.46, "C6–C8": 1.38, "C2–C10": 1.4, "C8–C10": 1.44, "Al1–H12": 1.77}, "bader_charge_e": -0.72, "bader_charges_e": {"Al1": 0.78, "C2": -0.07, "C4": -0.44, "C6": -0.07, "C8": -0.05, "C10": -0.19}, "work_function_eV": {"clean": 4.06, "with_it": 4.02}, "d_band_centre_of_the_bonded_atoms_when_clean_eV": -3.8, "largest_move_of_a_slab_atom_Å": 0.35, "wavenumbers_cm-1": "25i 47 79 121 149 167 191 214 229 499 571 589 697 707 742 802 813 842 868 904 969 988 1030 1048 1097 1177 1228 1304 1352 1389 1455 3030 3078 3102 3120 3127", "structure_Å": "Al1 0.00 0.00 1.51; C2 1.81 -2.47 2.84; H3 2.85 -2.15 2.75; C4 1.31 -3.77 2.49; H5 1.96 -4.65 2.52; C6 -0.08 -3.80 2.94; H7 -0.73 -4.67 2.88; C8 -0.41 -2.56 3.45; H9 -1.38 -2.26 3.83; C10 0.76 -1.71 3.38; H11 0.88 -0.76 3.90; H12 1.07 1.37 1.84; Cu(s) 0.11 0.23 -1.03; Al(s) 1.10 2.23 0.23; Al(s) 2.24 -0.77 -0.02; Al(s) -1.94 1.28 0.21; Al(s) -0.81 -2.04 -0.06; Al(s) 1.15 -3.80 0.29"}}, "run_times": ["a search for a fragment's poses with the learned potential PET-MAD (100 atoms): 804 s on 16 vCPUs (AMD EPYC).", "a search for a step's saddles with the learned potential PET-MAD (100 atoms): 1,265 s on 16 vCPUs (AMD EPYC).", "rev-vdW-DF2 search for a saddle and its ends in our DFT code, with the learned potential PET-MAD choosing the steps, 4 runs (100 atoms): 315 to 1,517 s each on 16 vCPUs (AMD EPYC, Intel Xeon).", "rev-vdW-DF2 relaxation of a slab in our DFT code (88 atoms): 45 s on 16 vCPUs (AMD EPYC).", "rev-vdW-DF2 single point on a slab in our DFT code, with a search for lower electronic states, 3 runs (88 to 100 atoms): 29 to 640 s each on 16 vCPUs (AMD EPYC, Intel Xeon).", "r²SCAN+rVV10 single point on a slab in our DFT code, with a search for lower electronic states, 2 runs (88 to 100 atoms): 112 to 279 s each on 16 vCPUs (AMD EPYC, Intel Xeon).", "optB88-vdW single point on a slab in our DFT code, with a search for lower electronic states, 2 runs (88 to 100 atoms): 32 to 228 s each on 16 vCPUs (AMD EPYC, Intel Xeon).", "RPBE single point on a slab in our DFT code, with a search for lower electronic states, 2 runs (88 to 100 atoms): 34 to 44 s each on 16 vCPUs (AMD EPYC).", "searches for saddles and their ends with a learned potential, and not DFT (100 atoms): 25 s on one shared H100.", "rev-vdW-DF2 force constants of an adsorbate by finite differences in our DFT code, 2 runs (100 atoms): 889 to 1,048 s each on 16 vCPUs (AMD EPYC, Intel Xeon)."]}